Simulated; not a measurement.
{"material": "amorphous SiO₂/largely crystalline HfO₂ with an oxide layer of 50% In and 50% Nd", "family": "dipole layers between amorphous silica and largely crystalline hafnia", "design": {"dopant": "Nd", "codopant": "In", "share": 50}, "added_cations_1e14_per_cm2": {"In": 3.63, "Nd": 3.63}, "method": "Learned potentials made this structure. NEP89 quenched the two films, and PET-MAD relaxed them, and then, with every mass set to 25 u, melted the middle of the stack at 5000 K, held it at 3200 K for 4.5 ps, cooled it to 1400 K in 9 ps and then to 100 K, and relaxed it. r²SCAN in our DFT code at 500 eV (PAW, Γ point, dipole correction) then relaxed it for up to 12 steps, towards 0.12 eV/Å. Atoms tagged 0 stayed where the potentials put them, and those tagged 2 moved as one body. The undoped stacks' and crystalline oxides' values were calculated beforehand in our DFT code, with the same PAW files. A threshold shift is the vacuum step of a blank, which is the same stack with a layer of HfO₂, less this stack's. The learned potential is poor for open 4f shells, so it melted La in place of Nd, and only the DFT relaxation tells the two apart. There Nd is trivalent, with its 4f electrons held in the core, so their levels are left out of the gap.", "check_against_measurements": "This method missed its check: for six elements, differences between mean shifts were 0.32 V off, where 0.25 was allowed and predicting no change gives 0.44. That supports a large change's direction, and not its size. The other quantities are unchecked. No measured shift was compared for In. No measured shift was compared for Nd.", "limits": "There is no silicon channel, gate metal or fixed charge, and the layer was put at the interface by hand. The potentials have no explicit long-range electrostatics. PET-MAD's energies favour large dipoles more than r²SCAN's do, so it probably exaggerates differences between layers. The slab's free faces can set its gap. The melt's height is fixed by an assumed volume for each oxide, which the added thickness mostly repeats.", "note": "This is one small glass. Its step scatters from glass to glass by 0.6 to 1.2 V, depending on the layer, so only the mean of many is a prediction. A state's shares are as our DFT code divides it among the atoms, and another division would give other shares.", "caution": "Some of these results are doubtful; see the notes after them.", "zero_of_the_shifts": "The blank only adds HfO₂ to HfO₂, which should shift nothing, yet its vacuum step lies 0.26 ± 0.05 V from that of the stack with no layer, for an unknown cause. So the zero of these shifts is unsure by about that much, and those from the blank were mostly more negative than the measured ones.", "threshold_shift_of_all_cells_V": {"mean": -0.443, "standard_error": 0.072, "cells": 127, "mean_from_the_stack_with_no_layer": -0.181}, "r2SCAN": {"vacuum_step_hafnia_less_silica_eV": -1.751, "slab_gap_eV": 3.26, "highest_filled_state_shares": {"O": 0.96, "Si": 0.03, "Hf": 0.0, "Nd": 0.0, "In": 0.01}, "lowest_empty_state_shares": {"O": 0.54, "Si": 0.07, "Hf": 0.01, "Nd": 0.02, "In": 0.36}, "threshold_shift_V": 0.071, "largest_force_left_eV_per_angstrom": 0.208, "dopants": {"In": {"effective_coordination_number": 4.39, "oxygen_bond_angstrom": 2.116, "share_of_its_oxygens_on_Si": 0.69, "share_of_its_oxygens_on_Hf": 0.31}, "Nd": {"effective_coordination_number": 4.88, "oxygen_bond_angstrom": 2.355, "share_of_its_oxygens_on_Si": 0.56, "share_of_its_oxygens_on_Hf": 0.38}}, "Si_O_Si_bridges": 39, "oxygens_on_one_Si": 18, "O_O_bonds": 0}, "structure_from_the_learned_potentials": {"cell_angstrom": [10.5, 10.5, 29.0], "elements": "O O Si O O Si O Si Si O O O Si O O O O O O O O O O Si O O O O O Si Si O Si Si O O O O Si O O O O Si Si O Si Si Si O O Si Si O Si O O O Si O O O Si O Si O O Si O O O Si O O Hf O O O Hf O Hf O O O O O O Hf O O Hf O O O O O Hf O Hf O Hf O Hf O Hf Hf O Hf Hf Hf O Hf O O Hf O O Hf O Hf O Hf O O O O O O O O Hf Hf O Hf O O O O Hf O Hf O O O Nd O O O O In O Nd O In O In O O In O Nd O O Nd", "tags": "10111001000001111011110001100110010111100010001010000010110100100001101012122121121112211211112112221122221222212121212211221221111211122221121211111111111111111111", "positions_angstrom": [[8.812, 6.709, 13.175], [4.267, 9.809, 8.636], [1.024, 0.721, 11.478], [4.752, 1.426, 12.388], [9.971, 0.973, 10.978], [1.011, 0.326, 6.589], [6.202, 9.382, 6.715], [8.157, 8.174, 13.042], [4.406, 6.244, 7.057], [1.91, 1.123, 5.487], [3.037, 5.492, 7.448], [6.726, 3.792, 5.028], [10.164, 8.204, 6.476], [1.192, 6.564, 9.819], [9.294, 3.569, 11.024], [1.086, 0.023, 12.921], [1.628, 2.237, 11.676], [7.624, 4.59, 7.446], [1.905, 10.405, 10.368], [6.943, 8.429, 14.11], [3.701, 1.295, 14.899], [3.698, 1.542, 9.554], [8.337, 10.475, 7.706], [10.288, 6.881, 9.017], [7.386, 8.302, 8.754], [1.979, 4.112, 9.228], [7.662, 8.601, 11.511], [5.408, 3.419, 7.309], [9.9, 5.67, 8.011], [4.235, 2.215, 13.699], [6.414, 4.299, 13.821], [10.489, 1.35, 7.294], [3.357, 1.663, 6.014], [2.198, 5.338, 10.276], [8.288, 2.269, 6.374], [1.583, 4.89, 11.735], [4.364, 6.768, 12.84], [4.752, 7.624, 16.447], [7.525, 7.6, 10.219], [9.252, 4.658, 5.524], [2.946, 2.609, 7.295], [0.332, 9.541, 5.863], [9.816, 4.647, 16.434], [2.288, 4.052, 7.623], [7.985, 3.82, 6.056], [8.599, 2.178, 9.01], [8.826, 2.096, 10.609], [4.647, 9.438, 7.095], [2.927, 0.19, 9.103], [0.233, 6.815, 5.841], [1.908, 10.267, 7.813], [6.268, 4.406, 8.299], [8.918, 1.454, 7.612], [4.84, 5.424, 5.692], [0.13, 6.12, 16.477], [10.433, 8.205, 8.09], [9.638, 7.443, 16.47], [6.285, 3.768, 9.755], [7.622, 9.087, 7.369], [9.032, 6.884, 10.116], [4.16, 0.255, 6.242], [5.475, 5.844, 8.266], [1.644, 3.519, 12.618], [4.175, 7.852, 6.848], [10.364, 5.351, 6.479], [8.543, 8.26, 6.316], [1.026, 4.237, 6.622], [5.038, 6.005, 11.611], [0.305, 2.511, 18.401], [4.233, 2.712, 5.098], [7.404, 1.574, 11.296], [5.255, 3.833, 5.713], [3.195, 6.117, 18.288], [6.676, 0.766, 23.912], [6.907, 2.55, 19.814], [6.68, 4.266, 23.922], [1.425, 0.764, 23.913], [8.744, 1.169, 14.84], [2.721, 9.507, 23.544], [0.344, 9.611, 18.3], [6.958, 5.995, 19.844], [9.446, 2.514, 22.153], [5.493, 2.48, 18.357], [5.582, 0.767, 20.333], [3.699, 4.2, 16.439], [9.118, 7.766, 23.965], [6.724, 6.013, 21.96], [4.332, 4.324, 18.397], [5.578, 4.282, 20.266], [6.721, 9.516, 21.955], [1.803, 6.04, 19.805], [0.308, 0.765, 20.305], [0.737, 1.783, 15.664], [8.089, 7.808, 20.068], [6.726, 2.523, 21.958], [8.089, 0.785, 20.099], [9.515, 4.211, 18.63], [1.473, 6.01, 21.96], [2.723, 2.51, 23.546], [6.677, 7.767, 23.914], [6.968, 9.517, 19.835], [5.75, 5.888, 18.208], [7.973, 9.513, 23.539], [4.193, 9.509, 22.153], [0.059, 0.764, 22.439], [7.974, 2.512, 23.543], [5.637, 9.606, 18.329], [7.974, 6.013, 23.545], [2.722, 6.008, 23.548], [0.058, 7.763, 22.439], [3.866, 7.76, 23.97], [4.324, 0.715, 18.743], [3.871, 4.258, 23.972], [8.35, 2.513, 18.222], [5.307, 7.76, 22.442], [0.325, 7.731, 20.219], [4.196, 6.011, 22.16], [9.531, 0.798, 18.716], [1.425, 7.76, 23.915], [0.062, 4.264, 22.443], [2.856, 4.203, 19.852], [1.734, 9.513, 19.812], [9.118, 0.761, 23.964], [9.445, 9.514, 22.147], [5.66, 2.895, 14.218], [3.866, 0.755, 23.966], [1.476, 2.52, 21.959], [8.407, 6.05, 18.331], [0.328, 4.345, 20.236], [2.865, 0.75, 20.174], [4.314, 7.847, 18.476], [5.312, 4.263, 22.447], [5.564, 7.734, 20.194], [1.718, 2.487, 19.831], [6.071, 5.421, 14.922], [4.198, 2.513, 22.159], [1.472, 9.511, 21.956], [9.121, 4.261, 23.966], [5.307, 0.761, 22.44], [8.365, 9.552, 18.219], [9.536, 7.877, 18.616], [1.429, 4.263, 23.921], [0.486, 6.057, 18.142], [9.446, 6.013, 22.156], [3.644, 6.17, 14.995], [1.346, 6.273, 15.482], [9.118, 9.423, 13.412], [5.821, 4.69, 12.334], [6.271, 6.667, 10.702], [5.381, 2.128, 10.505], [3.065, 3.429, 13.484], [7.185, 0.503, 13.418], [8.018, 3.95, 13.82], [2.551, 2.527, 16.13], [3.126, 9.561, 18.245], [9.33, 4.942, 12.417], [8.095, 4.236, 20.077], [2.838, 7.803, 20.058], [9.615, 3.009, 15.112], [2.977, 2.197, 18.14], [6.97, 7.121, 16.126], [3.79, 5.605, 10.567], [0.33, 3.806, 13.551], [0.21, 10.114, 14.852]]}, "structure_after_r2SCAN": {"cell_angstrom": [10.5, 10.5, 29.0], "elements": "O O Si O O Si O Si Si O O O Si O O O O O O O O O O Si O O O O O Si Si O Si Si O O O O Si O O O O Si Si O Si Si Si O O Si Si O Si O O O Si O O O Si O Si O O Si O O O Si O O Hf O O O Hf O Hf O O O O O O Hf O O Hf O O O O O Hf O Hf O Hf O Hf O Hf Hf O Hf Hf Hf O Hf O O Hf O O Hf O Hf O Hf O O O O O O O O Hf Hf O Hf O O O O Hf O Hf O O O Nd O O O O In O Nd O In O In O O In O Nd O O Nd", "tags": "10111001000001111011110001100110010111100010001010000010110100100001101012122121121112211211112112221122221222212121212211221221111211122221121211111111111111111111", "positions_angstrom": [[8.686, 7.101, 13.111], [4.267, 9.809, 8.636], [1.023, 0.865, 11.448], [4.741, 1.512, 12.62], [9.949, 1.105, 11.018], [1.011, 0.326, 6.589], [6.202, 9.382, 6.715], [8.16, 8.623, 12.837], [4.406, 6.244, 7.057], [1.91, 1.123, 5.487], [3.037, 5.492, 7.448], [6.726, 3.792, 5.028], [10.164, 8.204, 6.476], [1.206, 6.626, 9.766], [9.225, 3.72, 11.003], [1.258, 0.223, 12.891], [1.555, 2.418, 11.508], [7.624, 4.59, 7.446], [1.859, 10.512, 10.326], [6.834, 8.983, 13.742], [3.691, 1.834, 15.28], [3.765, 1.54, 9.592], [8.337, 10.475, 7.706], [10.288, 6.881, 9.017], [7.386, 8.302, 8.754], [1.968, 4.143, 9.217], [7.769, 8.831, 11.27], [5.408, 3.419, 7.309], [9.9, 5.67, 8.011], [4.193, 2.41, 13.857], [6.205, 4.597, 13.662], [10.489, 1.35, 7.294], [3.357, 1.663, 6.014], [2.247, 5.43, 10.171], [8.288, 2.269, 6.374], [1.783, 5.047, 11.679], [4.338, 7.167, 12.442], [4.626, 8.442, 15.729], [7.579, 7.657, 10.194], [9.252, 4.658, 5.524], [2.946, 2.609, 7.295], [0.332, 9.541, 5.863], [9.671, 5.545, 15.685], [2.288, 4.052, 7.623], [7.985, 3.82, 6.056], [8.599, 2.178, 9.01], [8.804, 2.214, 10.62], [4.647, 9.438, 7.095], [2.942, 0.217, 9.107], [0.233, 6.815, 5.841], [1.908, 10.267, 7.813], [6.268, 4.406, 8.299], [8.918, 1.454, 7.612], [4.84, 5.424, 5.692], [-0.088, 7.037, 15.725], [10.433, 8.205, 8.09], [9.37, 8.328, 15.75], [6.277, 3.779, 9.755], [7.622, 9.087, 7.369], [9.065, 6.858, 10.156], [4.16, 0.255, 6.242], [5.475, 5.844, 8.266], [1.545, 3.671, 12.476], [4.175, 7.852, 6.848], [10.364, 5.351, 6.479], [8.543, 8.26, 6.316], [1.026, 4.237, 6.622], [4.988, 6.175, 11.4], [0.12, 3.508, 17.604], [4.233, 2.712, 5.098], [7.392, 1.72, 11.377], [5.255, 3.833, 5.713], [2.974, 7.024, 17.516], [6.397, 1.685, 23.096], [6.649, 3.45, 18.969], [6.4, 5.184, 23.106], [1.145, 1.682, 23.097], [8.58, 1.523, 15.13], [2.441, 10.425, 22.728], [0.117, 10.438, 17.41], [6.697, 6.884, 19.079], [9.167, 3.432, 21.337], [5.305, 3.415, 17.499], [5.308, 1.685, 19.463], [3.264, 5.077, 15.739], [8.838, 8.684, 23.149], [6.445, 6.931, 21.145], [4.031, 5.188, 17.689], [5.303, 5.166, 19.49], [6.442, 10.434, 21.139], [1.576, 6.975, 19.037], [0.026, 1.656, 19.413], [0.511, 2.22, 15.352], [7.813, 8.698, 19.319], [6.446, 3.441, 21.143], [7.838, 1.748, 19.144], [9.312, 5.157, 17.869], [1.193, 6.928, 21.145], [2.444, 3.428, 22.731], [6.397, 8.686, 23.098], [6.71, 10.447, 19.021], [5.526, 6.707, 17.461], [7.693, 10.431, 22.723], [3.913, 10.427, 21.337], [-0.221, 1.682, 21.623], [7.694, 3.43, 22.727], [5.412, 10.503, 17.499], [7.694, 6.931, 22.73], [2.442, 6.926, 22.732], [-0.221, 8.681, 21.624], [3.587, 8.678, 23.155], [4.087, 1.622, 17.764], [3.592, 5.177, 23.157], [8.182, 3.493, 17.255], [5.028, 8.679, 21.627], [0.069, 8.662, 19.449], [3.916, 6.929, 21.344], [9.273, 1.693, 17.727], [1.145, 8.678, 23.1], [-0.218, 5.182, 21.627], [2.588, 5.164, 19.171], [1.484, 10.435, 18.985], [8.838, 1.679, 23.148], [9.165, 10.432, 21.332], [5.599, 3.194, 14.236], [3.586, 1.673, 23.15], [1.196, 3.438, 21.144], [8.157, 6.955, 17.568], [0.064, 5.285, 19.475], [2.614, 1.626, 19.285], [4.081, 8.773, 17.678], [5.033, 5.181, 21.631], [5.306, 8.643, 19.386], [1.469, 3.394, 19.082], [5.829, 5.838, 14.589], [3.918, 3.431, 21.344], [1.192, 10.429, 21.141], [8.841, 5.18, 23.151], [5.027, 1.679, 21.625], [8.131, 10.408, 17.485], [9.268, 8.764, 17.892], [1.149, 5.181, 23.105], [0.255, 6.978, 17.388], [9.166, 6.931, 21.341], [3.417, 6.996, 14.48], [1.114, 7.41, 14.766], [9.051, 9.908, 13.228], [5.512, 4.796, 12.191], [6.392, 6.688, 10.688], [5.365, 2.196, 10.639], [2.902, 3.426, 13.434], [7.109, 0.832, 13.557], [7.828, 4.317, 13.596], [2.121, 3.384, 15.594], [2.866, 10.423, 17.41], [9.172, 5.302, 12.212], [7.839, 5.113, 19.257], [2.588, 8.733, 19.28], [9.33, 3.474, 14.954], [2.819, 3.285, 17.536], [6.808, 7.563, 15.568], [3.822, 5.774, 10.305], [0.229, 4.11, 13.361], [0.115, 10.464, 14.769]]}, "notes_on_the_results": {"known_limit": "Where our DFT code holds a lanthanide's 4f shell in the core, it uses pslibrary's PAW files with an added f projector. That projector was set by agreement with VASP, so a repeat in VASP isn't wholly independent. "}, "run_times": ["melt and quench of 2 cells with the learned potential PET-MAD, 64 runs (164 atoms): 2,757 to 4,960 s each on 4 vCPUs (AMD EPYC, Intel Xeon).", "r²SCAN relaxation in our DFT code, 127 runs (164 atoms): 118 to 1,465 s each on 16 vCPUs (AMD EPYC, Intel Xeon).", "HSE06 single point in our DFT code, 4 runs (164 atoms): 840 to 1,235 s each on 16 vCPUs (Intel Xeon)."]}